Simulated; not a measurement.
{"material": "amorphous Sn₇₀Si₁₆Zn₁₄ oxide", "family": "amorphous oxide semiconductors", "design": {"base": "Sn", "second": "Zn", "second_percent": 14, "third": "Si", "third_percent": 16, "fourth": null, "fourth_percent": 0}, "nominal_atomic_percent": {"O": 65.03, "Si": 5.59, "Sn": 24.48, "Zn": 4.9}, "method": "The learned potential PET-MAD-S 1.6 cooled 6 melts of about 101 atoms (starting temperature 3200 to 3700 K) at 69 to 81 K/ps, with its pressure corrected to DFT's, to 45% of their starting temperature, and then to 300 K in a few ps. r²SCAN+rVV10 then relaxed each glass's atoms and volume at 0 K. Springs kept the hot anions from pairing. So fast a quench leaves more disorder than a real glass has, and the composition may really crystallise or unmix. VASP then calculated the cells in r²SCAN+rVV10 at one k-point, without spin. A cell counts as relaxed if no force is over 0.15 eV/Å. A learned potential proposes how the ions follow a strain or a field, and directions in which it slides are pinned. That can leave one cell's modulus a fifth too high. The moduli are Voigt's averages, an upper bound. Neighbours are counted within 1.32 times the cation's usual distance to its three nearest anions, and their means are over the cations. The mean bond length averages each kind of bond's median. The formation energy is from the elements' crystals and molecules, whose runs had their own cutoff and k-meshes, with no correction. The electrons' responses are plain r²SCAN's. ε∞ is from our DFT code, by perturbation theory on a 3×3×3 mesh, with the cells as VASP had relaxed them. The ions' part of κ is VASP's, with Born charges from a finite field at one k-point. The spectrum is VASP's, of independent electrons on a 3×3×3 mesh, with the empty bands raised by HSE06's shift. Tauc's line is fitted where α is 30,000 to 200,000 per cm, and no gap is given where it ends well below the cells' lowest transitions. The index is at 633 nm, from our DFT code's ε∞, with that spectrum's dispersion.", "check_against_measurements": {"summary": "Against measurements on dense films and bulk glasses of oxides and oxynitrides, this method's mean error, and its root-mean-square error in a change, were: density 1% low and 5% (45 cases); Young's modulus 18% low and 21% (29 cases); index 1% high and 3% (34 cases); dielectric constant κ 3% low and 37% (76 cases); Tauc gap 13% low and 23% (31 cases, and 1 with no value). Over amorphous materials of all sorts, they were 1% high and 2% for 50 bond lengths, and 1% high and 13% for 53 coordination numbers. No formation energy or thermal conductivity was compared. Those cases had ε∞ from VASP's finite field at one k-point, so the index and κ with our DFT code's ε∞ haven't been compared with measurements.", "properties": {"density": {"bar": "met", "least_change_taken_as_resolved": "12%"}, "Young's modulus": {"bar": "missed, with an error in a change of 21% (23% among films), against a bar of 11% and 64% for predicting no change", "least_change_taken_as_resolved": "26%"}, "refractive index": {"bar": "missed, with an error in a change of 4.1% among films, against a bar of 3.5% and 19% for predicting no change", "least_change_taken_as_resolved": "7%"}, "dielectric constant κ": {"bar": "missed, with an error in a change of 37% (45% among films), against a bar of 15% and 90% for predicting no change", "least_change_taken_as_resolved": "57%"}, "mean bond length": {"bar": "missed, with an error in a change of 2.7% among films, against a bar of 2% and 22% for predicting no change", "least_change_taken_as_resolved": "4%"}, "mean coordination number": {"bar": "missed, with an error in a change of 13% (15% among films), against a bar of 10% and 69% for predicting no change", "least_change_taken_as_resolved": "17%"}}}, "density_g_per_cm3": {"mean": 5.799, "standard_error": 0.05, "cells": 6}, "youngs_modulus_gpa": {"mean": 114.042, "standard_error": 3.311, "cells": 6}, "refractive_index": {"mean": 2.013, "standard_error": 0.01, "cells": 4}, "static_dielectric_constant": {"mean": 13.147, "standard_error": 0.725, "cells": 4}, "tauc_gap_ev": {"mean": 2.672, "standard_error": 0.067, "cells": 4}, "mean_coordination": {"mean": 5.368, "standard_error": 0.051, "cells": 6}, "mean_bond_length_angstrom": {"mean": 2.005, "standard_error": 0.007, "cells": 6}, "formation_energy_ev_per_atom": {"mean": -1.909, "standard_error": 0.01, "cells": 6}, "reuss_lower_bound_on_youngs_modulus_gpa": 106.262, "neighbours": {"O": {"Si": {"number": 0.35, "median_distance_angstrom": 1.638}, "Sn": {"number": 2.178, "median_distance_angstrom": 2.061}, "Zn": {"number": 0.36, "median_distance_angstrom": 2.024}}, "Si": {"O": {"number": 4.059, "median_distance_angstrom": 1.638}}, "Sn": {"O": {"number": 5.797, "median_distance_angstrom": 2.061}}, "Zn": {"O": {"number": 4.733, "median_distance_angstrom": 2.024}}}, "spectrum": {"note": "Near and below the gap it includes the defect states that so fast a quench leaves.", "photon_energy_ev": [1.7, 2.2, 2.7, 3.2, 3.7, 4.2, 4.7, 5.2, 5.7], "epsilon_2": [0.0, 0.009, 0.03, 0.132, 0.408, 0.682, 0.961, 1.195, 1.434]}, "notes_on_the_results": {"remarks": ["HSE06's highest filled and lowest empty levels at Γ, which may be a defect's, lie 2.31, 2.64, 2.19, 2.73 eV apart in the cells. It puts the six levels on each side of the gap 1.17 eV further apart, on average, than r²SCAN does.", "Tauc's line is fitted to the cells' mean r²SCAN spectrum of independent electrons, raised by that much, where α is 30,000 to 200,000 cm⁻¹. α first reaches 10,000 cm⁻¹ at 3.20 eV and 100,000 cm⁻¹ at 4.65 eV.", "The cells' own indices are 2.022, 2.017, 1.984, 2.028, and those cells' mean density is 5.820 g/cm³."]}, "run_times": ["r²SCAN response to a field in our DFT code, 4 runs (100 to 103 atoms): 28 to 39 s each on one H100."]}